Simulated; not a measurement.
{"formula": "Na6Pb3P4S16", "space_group": "R3m", "property": "electric field gradients and quadrupole couplings", "method": {"name": "r²SCAN", "program": "dft", "known_error": "In our tests on 74 crystals, 83 quadrupole couplings of various elements lay typically 10% from the measured ones, and within 25% four times in five, though small ones can be far off."}, "notes": ["The gradients are for atoms at rest. Vzz is the tensor's principal value of largest size. A coupling is the size of eQVzz/h, for the isotope's tabulated quadrupole moment Q (Stone, IAEA, INDC(NDS)-0833, 2021). A site's number counts its element's sites in the structure's order.", "Spin–orbit coupling is left out, which can move the gradients at and beside Pb. In our tests it moved some heavy elements' by next to nothing, and Bi's in Bi₂Se₃ by over half.", "We haven't compared a gradient at Pb with measurement, so the known error doesn't cover it.", "The remaining notes are on the crystal's structure and ground state.", "The gap in r²SCAN is typically 20 to 30% too narrow, by our tests.", "With spin–orbit coupling a gap in r²SCAN is usually too narrow, so it needn't be nearer the real one than the gap without."], "caution": "Some of these results are doubtful; see the notes after them.", "values": {"sites": {"Na": {"Vzz_1e21_V_per_m2": -0.73, "asymmetry": 0.49, "Vzz_axis": "at 17° to its shortest bond (to S)", "isotope": "23Na", "quadrupole_coupling_size_MHz": 1.83, "highest_NQR_line_MHz": 0.953}, "Pb": {"Vzz_1e21_V_per_m2": -10.9, "asymmetry": 0.35}, "P1": {"Vzz_1e21_V_per_m2": -0.11, "asymmetry": 0.0}, "P2": {"Vzz_1e21_V_per_m2": 0.46, "asymmetry": 0.89}, "S1": {"Vzz_1e21_V_per_m2": 17.3, "asymmetry": 0.0, "isotope": "33S", "quadrupole_coupling_size_MHz": 29.1, "highest_NQR_line_MHz": 14.5}, "S2": {"Vzz_1e21_V_per_m2": 18.2, "asymmetry": 0.19, "isotope": "33S", "quadrupole_coupling_size_MHz": 30.5, "highest_NQR_line_MHz": 15.3}, "S3": {"Vzz_1e21_V_per_m2": 19.1, "asymmetry": 0.11, "isotope": "33S", "quadrupole_coupling_size_MHz": 32.0, "highest_NQR_line_MHz": 16.0}, "S4": {"Vzz_1e21_V_per_m2": 17.8, "asymmetry": 0.49, "isotope": "33S", "quadrupole_coupling_size_MHz": 29.8, "highest_NQR_line_MHz": 15.5}, "S5": {"Vzz_1e21_V_per_m2": 17.7, "asymmetry": 0.37, "isotope": "33S", "quadrupole_coupling_size_MHz": 29.7, "highest_NQR_line_MHz": 15.2}}}, "structure": {"cell": {"a": 19.495, "c": 6.202}, "sites": [["Na", "18c", 0.0207, 0.2365, 0], ["Pb", "9b", 0.2448, 0.7552, 0.1314], ["P", "3a", 0, 0, 0.7834], ["P", "9b", 0.1581, 0.8419, 0.4397], ["S", "3a", 0, 0, 0.4536], ["S", "9b", 0.0991, 0.9009, 0.3648], ["S", "9b", 0.169, 0.831, 0.7642], ["S", "9b", 0.2755, 0.7245, 0.5563], ["S", "18c", 0.0973, 0.3661, 0.3007]], "relaxed_in": "r²SCAN", "starting_structure": "a measured one from the Crystallography Open Database"}, "ground_state": {"method": "r²SCAN", "program": "dft", "energy_above_hull_meV_per_atom": 0, "magnetic_order": "none"}, "notes_on_the_results": {"notes": ["Where the asymmetry is near 1, Vzz's sign and axis say little."]}, "run_times": {"this_property": ["r²SCAN single point with electric field gradients (29 atoms, 56 k-points): 17 s on 16 vCPUs (AMD EPYC)."]}}